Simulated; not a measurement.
{"formula": "CaPd3Al2", "space_group": "P6/mmm", "property": "relaxed structure and formation energy", "method": {"name": "r²SCAN", "program": "dft", "known_error": "On alloys and other crystals with few anions or none in our tests, it missed measured formation enthalpies by 0.05 eV per atom and volumes by 1.5% on average. Its competing phases and elements may have used one too. Put on one zero, their energies agreed within 0.13 meV per atom in nine of ten, but about one magnetic run in fifty ended in another state."}, "notes": ["A learned potential took the relaxation's first steps, and DFT finished it. No distortion of lower symmetry was looked for, except any that an order of spins or orbitals brings, so the crystal may be unstable against one.", "The hull is built from a list of measured and predicted phases of these elements, in the same method. Most of those were relaxed by a learned potential and then loosely by DFT, which in a few left the potential's cell as it was.", "In our tests the cohesive energies of 22 transition metals missed by 0.4 eV per atom on average, and a compound carries its elements' errors in proportion.", "The states at the Fermi level are averaged over about 0.1 eV.", "The formation energy is relative to fcc Ca, fcc Pd (ferromagnetic in r²SCAN, unlike the real metal; the moments lower that metal by about 10 meV per Pd atom) and fcc Al."], "values": {"formation_energy_eV_per_atom": -0.872, "energy_above_hull_meV_per_atom": 16, "cohesive_energy_eV_per_atom": 4.47, "band_gap_eV": 0.0, "states_at_fermi_level_per_eV_per_atom": 0.23, "unenhanced_sommerfeld_coefficient_mJ_per_K2_per_mol_of_atoms": 0.55, "density_g_per_cm3": 6.45, "volume_Å3_per_atom": 17.74, "magnetic_order": "none", "dimensions_of_bonding": 3, "is_polar": false, "nearest_neighbours_Å": {"Pd–Al": 2.54, "Ca–Al": 3.24}, "neighbours": {"Ca": "6 Al at 3.24 Å, 12 Pd at 3.42 Å and 2 Ca at 3.90 Å", "Pd": "4 Al at 2.54 Å, 4 Pd at 2.81 Å and 4 Ca at 3.42 Å", "Al": "6 Pd at 2.54 Å, 3 Ca at 3.24 Å and 3 Al at 3.24 Å"}, "lowest_mixture_of_other_formulas": [{"formula": "PdAl", "space_group": "P2_13", "share_of_atoms": 0.5, "formation_energy_eV_per_atom": -0.926, "structure_is_from": "the Materials Project"}, {"formula": "Ca2Pd3Al", "space_group": "R-3m", "share_of_atoms": 0.5, "formation_energy_eV_per_atom": -0.818, "structure_is_from": "Alexandria"}], "energy_above_that_mixture_meV_per_atom": 0}, "structure": {"cell": {"a": 5.612, "c": 3.902}, "sites": [["Ca", "1a", 0, 0, 0], ["Pd", "3g", 0.5, 0, 0.5], ["Al", "2c", "1/3", "2/3", 0]], "relaxed_in": "r²SCAN", "before_relaxation": {"source": "a calculated one from the Open Quantum Materials Database", "space_group": "P6/mmm", "cell": {"a": 5.625, "c": 3.934}, "sites": [["Ca", "1a", 0, 0, 0], ["Pd", "3g", 0.5, 0, 0.5], ["Al", "2c", "1/3", "2/3", 0]]}}, "notes_on_the_results": {"notes": ["The crystal lies 16 meV per atom above another structure of this formula, one from our own calculations in space group Imma. That structure has a formation energy of −0.888 eV per atom and 17.7 Å³ per atom, and is listed with 12 atoms in its primitive cell. On its own mesh of k-points, that structure's gap is zero in r²SCAN.", "The relaxed crystal is itself among the listed phases, one from OQMD.", "No lower state came from starting with parallel spins."]}, "run_times": {"relaxation_and_ground_state": ["The learned potential PET-MAD, first guess at the structure, which DFT may not use (6 atoms): 17 s on 4 vCPUs (AMD EPYC).", "r²SCAN single point, 5 runs (6 atoms): from 7 s (96 k-points, spin-polarised) to 11 s (441 k-points, spin-polarised, light settings) on 4 vCPUs (AMD EPYC), summing to 45 s.", "r²SCAN relaxation (6 atoms, 490 k-points, 5 steps): 12 s on 4 vCPUs (AMD EPYC).", "r²SCAN relaxation (6 atoms, 1,053 k-points, 6 steps): 9 s on 16 vCPUs (AMD EPYC).", "r²SCAN single point with band energies (6 atoms, 490 k-points, bands at 185 k-points): 12 s on 4 vCPUs (AMD EPYC).", "Together these used 8.1 vCPU-minutes."]}}